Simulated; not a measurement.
{"material": "rutile TiO₂ with 2 Zn for Ti and 4 Ta for Ti in 12 formula units, in the lowest arrangement found, stress-free", "wanted": "its energy against competing phases", "series": ["rutile TiO₂ with 2 M for Ti and 4 Ta for Ti in 12 formula units, in the lowest arrangement found, stress-free: M changes", "rutile TiO₂ with 2 Zn for Ti and 4 M for Ti in 12 formula units, in the lowest arrangement found, stress-free: M changes", "rutile TiO₂ with 2 Zn for Ti in 12 formula units, made neutral, in the lowest arrangement found, stress-free: what makes it neutral changes", "rutile TiO₂ with n times 1 Zn for Ti and 2 Ta for Ti, in the lowest arrangement found, stress-free: the share changes"], "method": "Plane-wave PAW DFT in VASP 6.6.1 (a patched build, r10), at 0 K and without spin, in a neutral periodic cell, Ti₆Zn₂Ta₄O₂₄. It has a cutoff of 600 eV, mostly the GW potentials, a correction for Pulay stress, and 8 k-points, moved a quarter of a step off Γ. The learned potential PET-MAD relaxed all 606 distinct arrangements of the added and missing atoms. It then searched for distortions from 222 shaken starts, and PBEsol relaxed its lowest 6 minima and went on from the lowest. The arrangements had two searches, of which the second and longer favoured symmetric ones, and replaced the first only if PBEsol put it 3 meV per formula unit lower. As the cell repeats, its added Ta and Zn atoms form an endless network of sites under 4.7 Å apart. Each functional relaxed the atoms and the lattice itself, and went on downhill wherever a vibration at Γ was unstable, alone or with a strain, whose stiffness was taken from the learned potential. So only distortions with this cell's period were tried. PBEsol then relaxed the cell again from each minimum of a later search that had been lower, though by under 3 meV per formula unit. Its lowest may have another arrangement of the atoms, and the other functionals went on from that one. Each other phase has its own search and relaxations, in a cell and on a k-mesh of its own. The α-PbO₂-type cell had no test of its vibrations in DFT. HSE06's energies are for the r²SCAN+rVV10 structures, as PBEsol's on a fine k-mesh plus the hybrid's change from it on a coarse one.", "definitions": "A formula unit is that of the undoped host, TiO₂, with its share of any added or missing atoms. Energies have no zero-point or thermal part, and no surfaces. A cell's framework is the bonds of the cations on Ti's sites, up to 1.3 times each one's mean length. The cell counts as its phase while it keeps most of the ideal framework's bonds, gains few others, and keeps roughly its shape, so it may be tilted, distorted, or rebuilt around a dopant. Coordinations are Hoppe's effective ones.", "known_errors": ["Against measurements, where the first method is judged by marks that were set beforehand.", "The enthalpy from undoped rutile to anatase, brookite and α-PbO₂-type TiO₂, in r²SCAN+rVV10, PBEsol, the LDA and HSE06: 3 changes are off by 169%, 287%, 240% and 305% of their mean size (mark 50%); the sign is right in 0, 0, 0 and 0 of 3 (mark 100%). That misses.", "Every method here puts undoped anatase, brookite and α-PbO₂-type TiO₂ below rutile, though all three are measured to lie above it.", "In four cases, finer k-meshes moved these energies by up to 1.5 meV per formula unit (6% of that difference), and HSE06's by up to 4 meV (1% of that one).", "A doped cell is one arrangement, and not an average over them. So the arrangement, and the cell's shape, can decide the sign of a change, and of a trend with the share.", "The learned potential slightly favours polar forms. Of the first 135 cells that were searched again from another seed, two ended lower, by 1 and 4 meV per formula unit. "], "the anatase phase's energy over the rutile one's, in meV per formula unit": {"r²SCAN+rVV10": 39.5, "PBEsol": -22.3, "LDA": 9.0, "HSE06": -57.6, "methods_agree_on_the_sign": "no"}, "the α-PbO₂-type phase's energy over the rutile one's, in meV per formula unit": {"r²SCAN+rVV10": -19.6, "PBEsol": -14.4, "LDA": -20.7, "HSE06": -6.5, "methods_agree_on_the_sign": "yes"}, "changes": {"from": "rutile TiO₂, stress-free", "the anatase phase's energy over the rutile one's, in meV per formula unit": {"r²SCAN+rVV10": 43.8, "PBEsol": 40.5, "LDA": 43.6, "HSE06": 33.7, "methods_agree_on_the_sign": "yes"}, "the α-PbO₂-type phase's energy over the rutile one's, in meV per formula unit": {"r²SCAN+rVV10": 7.0, "PBEsol": 8.0, "LDA": 7.8, "HSE06": -0.3, "methods_agree_on_the_sign": "too close to tell"}}, "each_phase_in_r²SCAN+rVV10": {"rutile": {"space_group": "Cmmm", "a_b_c_A": [4.648, 4.648, 3.019], "volume_per_formula_unit_A3": 32.61, "mean_bond_A_and_coordination": {"Ti": [1.952, 5.8], "Ta": [1.975, 5.8], "Zn": [2.085, 6.0]}, "framework's_bonds": {"ideal": 72, "lost": 0, "new": 0}, "largest_shift_from_an_ideal_site_A": 0.13, "HSE06_gap_eV": 3.81}, "anatase": {"space_group": "P-1", "a_b_c_A": [3.81, 3.811, 9.902], "volume_per_formula_unit_A3": 35.95, "mean_bond_A_and_coordination": {"Zn": [2.053, 5.6], "Ta": [1.971, 5.9], "Ti": [1.951, 5.9]}, "framework's_bonds": {"ideal": 72, "lost": 0, "new": 0}, "largest_shift_from_an_ideal_site_A": 0.17, "HSE06_gap_eV": 4.24}, "α-PbO₂-type": {"space_group": "P-1", "a_b_c_A": [4.614, 5.591, 4.983], "volume_per_formula_unit_A3": 32.13, "mean_bond_A_and_coordination": {"Ti": [1.934, 5.4], "Ta": [1.973, 5.6], "Zn": [2.07, 5.4]}, "framework's_bonds": {"ideal": 72, "lost": 0, "new": 0}, "largest_shift_from_an_ideal_site_A": 0.16, "HSE06_gap_eV": 4.64}}, "run_times": ["a search with the learned potential PET-MAD, 3 runs (36 atoms): 220 to 315 s each on 16 vCPUs (AMD EPYC).", "a search with the learned potential PET-MAD, 3 runs (36 atoms): 309 to 460 s each on 32 vCPUs (AMD EPYC, Intel Xeon).", "PBEsol relaxation in VASP, 23 runs (36 atoms): 194 to 925 s each on 32 vCPUs (AMD EPYC, Intel Xeon).", "PBEsol forces on displaced atoms in VASP, 16 runs (36 atoms): 1,218 to 2,476 s each on 32 vCPUs (AMD EPYC).", "r²SCAN+rVV10 relaxation in VASP, 5 runs (36 atoms): 515 to 2,191 s each on 32 vCPUs (AMD EPYC, Intel Xeon).", "PBEsol permittivity and Born charges by perturbation theory in VASP, 5 runs (36 atoms): 1,081 to 3,151 s each on 32 vCPUs (AMD EPYC).", "r²SCAN+rVV10 forces on displaced atoms in VASP, 14 runs (36 atoms): 616 to 1,784 s each on 32 vCPUs (AMD EPYC, Intel Xeon).", "r²SCAN+rVV10 forces on a crystal that slides across the grid in VASP, 4 runs (36 atoms): 731 to 1,430 s each on 16 vCPUs (Intel Xeon).", "r²SCAN+rVV10 relaxation under constant forces in VASP, 3 runs (36 atoms): 732 to 1,292 s each on 32 vCPUs (AMD EPYC, Intel Xeon).", "PBEsol relaxation under constant forces in VASP, 2 runs (36 atoms): 376 to 525 s each on 32 vCPUs (AMD EPYC).", "LDA relaxation in VASP, 4 runs (36 atoms): 354 to 716 s each on 32 vCPUs (AMD EPYC, Intel Xeon).", "LDA forces on displaced atoms in VASP, 9 runs (36 atoms): 166 to 1,307 s each on 32 vCPUs (AMD EPYC, Intel Xeon).", "LDA permittivity and Born charges by perturbation theory in VASP, 2 runs (36 atoms): 1,270 to 1,463 s each on 32 vCPUs (Intel Xeon).", "LDA relaxation under constant forces in VASP, 2 runs (36 atoms): 175 to 307 s each on 32 vCPUs (AMD EPYC, Intel Xeon).", "r²SCAN+rVV10 levels on a fine mesh in VASP (36 atoms): 810 s on 32 vCPUs (AMD EPYC).", "PBEsol levels on a fine mesh in VASP, 4 runs (36 atoms): 318 to 594 s each on 32 vCPUs (AMD EPYC, Intel Xeon).", "LDA levels on a fine mesh in VASP (36 atoms): 317 s on 32 vCPUs (Intel Xeon).", "HSE06 single point in VASP, 3 runs (36 atoms): 1,511 to 8,181 s each on 32 vCPUs (AMD EPYC).", "dielectric-dependent hybrid single point in VASP (36 atoms): 2,966 s on 32 vCPUs (Intel Xeon)."]}